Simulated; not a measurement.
{"formula": "LaCuGe2", "space_group": "Cmcm", "property": "electron–phonon coupling and superconductivity", "method": {"name": "Harmonic phonons and their coupling to the electrons by linear response in r²SCAN, without spin–orbit coupling, and then the isotropic Eliashberg equations, with an assumed μ* of 0.13, the conventional value (arXiv:cond-mat/9604124), which we take at the phonons' root mean square energy", "program": "dft", "known_error": "In our tests on 39 superconductors it gave 0.3 to 5.5 times the measured transition temperature, and typically 1.3 times, on 20 its λ was typically 1.5 times the value inferred from experiment, and a few metals that hardly superconduct, or don't, got transitions of up to 12 K."}, "notes": ["The mesh of phonons stands for a supercell 13 Å wide. The electrons' smearing of 0.4 eV, with which the phonons were calculated, can hide a weak charge-density wave. For the sums over the Fermi surface, the phonons and their coupling were interpolated onto a much denser mesh.", "A transition temperature of zero means that none was found down to 0.1 K.", "Our own script gets the gap at 0 K, which is Δ and not 2Δ, from the isotropic transition by Mitrović's fit, the coherence length from that gap, and the penetration depth from λ and the plasma energy, as means over directions for a crystal without defects."], "caution": "Some of these results are doubtful; see the notes after them.", "structure": {"cell": {"a": 4.4, "b": 17.213, "c": 4.249}, "sites": [["La", "4c", 0, 0.1062, 0.25], ["Cu", "4c", 0, 0.3212, 0.25], ["Ge", "4c", 0, 0.4603, 0.25], ["Ge", "4c", 0, 0.7515, 0.25]], "relaxed_in": "r²SCAN", "starting_structure": "a calculated one from the Materials Project"}, "values": {"electron_phonon_coupling_lambda": 0.4, "lambda_by_the_element_that_moves": {"La": 0.11, "Cu": 0.09, "Ge": 0.2}, "three_lowest_branches_share_of_lambda_percent": 26, "most_strongly_coupled_share_of_the_zone_that_gives_half_of_lambda_percent": 29, "superconducting_temperature_K": 0.21, "superconducting_temperature_at_other_mu_star_K": {"0.10": 0.51, "0.16": 0}, "superconducting_temperature_anisotropic_K": 0.26, "superconducting_temperature_by_mcmillans_formula_K": 0.25, "superconducting_temperature_by_allen_and_dynes_formula_K": 0.25, "superconducting_gap_meV": 0.033, "london_penetration_depth_nm": 65, "coherence_length_nm": 2800, "sommerfeld_coefficient_with_phonon_enhancement_mJ_per_K2_per_mol_of_formula_units": 3.6, "states_of_both_spins_at_fermi_level_per_eV_per_atom": 0.27, "plasma_energy_eV": 3.6, "root_mean_square_fermi_speed_1e6_m_per_s": 0.6, "coupling_weighted_logarithmic_mean_phonon_energy_meV": 12, "coupling_weighted_root_mean_square_phonon_energy_meV": 14, "lambda_times_mean_square_phonon_energy_meV2": 84, "phonon_energy_below_which_half_of_lambda_lies_meV": 12, "highest_phonon_energy_meV": 30}, "ground_state": {"method": "r²SCAN", "program": "dft", "energy_above_hull_meV_per_atom": 0, "magnetic_order": "none"}, "notes_on_the_results": {"notes": ["The anisotropic transition temperature is from equations that let the gap vary over the Fermi surface, and follow the density of states away from the Fermi level. At a quarter of that temperature, the middle 90% of the states at the Fermi level have gaps of 0.026 to 0.051 meV, a spread of 68% of their mean. With a transition under 1 K, that spread is unsure, and isn't among the values.", "With an eighth of the points on the mesh for the Fermi surface, λ comes out within 1%, and the transition within 0.1 K. The full mesh's density of states is within 3% of the converged one. The phonons' own mesh wasn't refined. The phonons were calculated directly at none of the wavevectors that would double the primitive cell, so an instability there could be missed."]}, "run_times": {"this_property": ["r²SCAN single point, 2 runs (8 atoms): 8 s (64 k-points) and 17 s (512 k-points) on 4 vCPUs (Intel Xeon).", "r²SCAN relaxation (8 atoms, 280 k-points, 6 steps): 15 s on 16 vCPUs (Intel Xeon).", "r²SCAN DFPT electron–phonon coupling with its ground state, Boltzmann resistivity and Eliashberg equations (8 atoms, 405 k-points, 15-point q-mesh, 7,680-point fine k- and q-mesh): 23 min on 60 vCPUs (Intel Xeon).", "Together these used 23 vCPU-hours."]}}